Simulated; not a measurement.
{"formula": "WMo3S8", "space_group": "P-6m2", "property": "surface energy and band edges", "of": {"face": "(0 0 0 1)", "terminations": ["S, with Mo at 1.56 Å, S at 3.11 Å, S at 6.22 Å, Mo at 7.77 Å, S at 9.33 Å, S at 12.43 Å and Mo at 13.99 Å beneath it as cut", "S, with W at 1.56 Å beneath it as cut"]}, "method": {"name": "r²SCAN+rVV10 on a slab, with HSE06 for the band edges that are marked so", "program": "dft", "known_error": "In our tests on ten faces, ionisation energies were on average 0.4 eV off in HSE06 and 0.8 in r²SCAN, and up to 1.1 and 1.7 too low (MgO), and seven faces' affinities 0.3 and 0.4 eV off on average, and up to 0.9 and 1.2; the surface energy is untested."}, "notes": ["Layers, chains or molecules can stay where they began, with forces under the limit, so the outer atoms' moves are unsure.", "The cut breaks no bond between nearest neighbours.", "The slab's two sides differ, so its energy and stress are their means, and any pair of numbers is in the order of the terminations.", "The slab is bare and stoichiometric. A learned potential (PET-OMat) chose its cut, and r²SCAN+rVV10 relaxed it from the crystal's own positions, with its middle held. A reconstruction may have been missed.", "The values leave out spin–orbit coupling."], "caution": "The crystal's structure or ground state is in some doubt; see the notes after the results.", "values": {"mean_surface_energy_J_per_m2": 0.2, "cleavage_energy_meV_per_A2": 24.6, "ionisation_energy_eV": [5.43, 5.39], "electron_affinity_eV": [4.43, 4.39], "ionisation_energy_hse06_eV": [5.63, 5.6], "electron_affinity_hse06_eV": [4.23, 4.2], "mean_tensile_surface_stress_averaged_over_directions_N_per_m": 0.0, "outer_atoms_move_out_from_slab_middle_A": [{"S": 0.0}, {"S": 0.0}]}, "structure": {"cell": {"a": 3.172, "c": 24.897}, "sites": [["W", "1a", 0, 0, 0], ["Mo", "1b", 0, 0, 0.5], ["Mo", "2h", "1/3", "2/3", 0.2503], ["S", "2g", 0, 0, 0.1878], ["S", "2g", 0, 0, 0.3128], ["S", "2h", "1/3", "2/3", 0.0627], ["S", "2h", "1/3", "2/3", 0.4375]], "relaxed_in": "r²SCAN+rVV10", "starting_structure": "a calculated one from the Alexandria database", "slab": {"atoms": 24, "thickness_A": 49.8, "surface_cell": {"a": 3.17, "b": 3.17, "gamma": 120.0}}}, "ground_state": {"method": "r²SCAN+rVV10", "program": "dft", "energy_above_hull_meV_per_atom": 0, "magnetic_order": "none"}, "notes_on_the_results": {"notes": ["Another cut of this face gives 0.2 J/m², as the mean of its two sides.", "The remaining notes are on the crystal's structure and ground state.", "The crystal's relaxation began in space group P3m1 with 12 atoms in the primitive cell, and ended within 0.03 Å of the higher symmetry of space group P-6m2.", "At its size, the gap in r²SCAN+rVV10 is typically 20 to 40% too narrow, by our tests, and can be under half the real one."]}, "run_times": {"this_property": ["The learned potential PET-OMat, first guess at the structure, which DFT may not use (12 atoms): 9 s on 4 vCPUs (AMD EPYC).", "The learned potential PET-OMat, screening and relaxations of candidate slabs, 2 runs: 1.7 min (at most 200 atoms, 1 face) and 4.3 min (at most 128 atoms, 14 faces) on 16 vCPUs (Intel Xeon).", "r²SCAN+rVV10 single point, 9 runs: from 6 s (12 atoms, 16 k-points, cell with vacuum) to 25 s (24 atoms, 49 k-points, cell with vacuum) on 4 vCPUs (AMD EPYC), summing to 2.2 min.", "r²SCAN+rVV10 relaxation in a fixed cell, 2 runs (12 atoms, 36 k-points, cell with vacuum, 2 steps): 10 to 11 s each on 4 vCPUs (AMD EPYC).", "r²SCAN+rVV10 relaxation in a fixed cell, 2 runs (24 atoms, 36 k-points, cell with vacuum, 2 steps): 6 to 11 s each on 16 vCPUs (AMD EPYC).", "r²SCAN+rVV10 single point with band energies, 2 runs (24 atoms, 49 k-points, bands at 19 k-points, cell with vacuum): 15 to 16 s each on 16 vCPUs (AMD EPYC).", "r²SCAN+rVV10 single point with band energies, 2 runs (12 atoms, bands at 1 k-point): 6 s (49 k-points) and 16 s (162 k-points) on 4 vCPUs (AMD EPYC).", "HSE06 single point with band energies (12 atoms, 162 k-points, bands at 1 k-point): 74 s on 16 vCPUs (AMD EPYC).", "HSE06 single point, 2 runs (12 atoms, 16 k-points, cell with vacuum): 21 to 23 s each on 16 vCPUs (AMD EPYC).", "Together these used 2.5 vCPU-hours.", "These runs were for 2 cuts of its faces together."]}}